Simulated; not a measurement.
{"formula": "CsIn3F10", "space_group": "Pmma", "property": "relaxed structure and formation energy", "method": {"name": "r²SCAN", "program": "dft", "known_error": "On oxides and halides in our tests, it missed measured formation enthalpies by 0.07 eV per atom and volumes by 1% on average. Its competing phases and elements may have used any of our builds. Put on one zero, their energies agreed within 0.13 meV per atom in nine of ten, but about one magnetic run in fifty ended in another state."}, "notes": ["A learned potential took the relaxation's first steps, and DFT finished it. No distortion of lower symmetry was looked for, except any that an order of spins or orbitals brings, so the crystal may be unstable against one.", "The hull is built from a list of measured and predicted phases of these elements, in the same method. Most of those were relaxed by a learned potential and then loosely by DFT, which in a few left the potential's cell as it was.", "A label such as In1 counts that element's sites, in the structure's order.", "The formation energy is relative to bcc Cs, tetragonal In and F₂ molecules.", "Our list of phases has no other structure of this formula, so none was compared.", "The gap of a halide in r²SCAN is typically 25 to 35% too narrow, by our tests."], "structure": {"cell": {"a": 8.142, "b": 7.778, "c": 6.822}, "sites": [["Cs", "2e", 0.25, 0, 0.0219], ["In", "2b", 0, 0.5, 0], ["In", "4h", 0, 0.2302, 0.5], ["F", "2d", 0, 0.5, 0.5], ["F", "2f", 0.25, 0.5, 0.075], ["F", "4i", 0.0286, 0, 0.6737], ["F", "4k", 0.25, 0.2207, 0.4334], ["F", "8l", 0.0445, 0.3023, 0.8032]], "relaxed_in": "r²SCAN", "before_relaxation": {"source": "a calculated one from the Materials Cloud three-dimensional crystals database, as copied in the data set Massive Atomic Diversity", "space_group": "Pmma", "cell": {"a": 8.156, "b": 7.803, "c": 6.803}, "sites": [["Cs", "2e", 0.25, 0, 0.0201], ["In", "2b", 0, 0.5, 0], ["In", "4h", 0, 0.2301, 0.5], ["F", "2d", 0, 0.5, 0.5], ["F", "2f", 0.25, 0.5, 0.0766], ["F", "4i", 0.0269, 0, 0.6758], ["F", "4k", 0.25, 0.2201, 0.4312], ["F", "8l", 0.0463, 0.3011, 0.8042]]}}, "values": {"formation_energy_eV_per_atom": -2.885, "energy_above_hull_meV_per_atom": 0, "cohesive_energy_eV_per_atom": 4.08, "band_gap_eV": 4.69, "gap_is_direct": true, "least_direct_gap_eV": 4.69, "density_g_per_cm3": 5.13, "volume_Å3_per_atom": 15.43, "magnetic_order": "none", "dimensions_of_bonding": 3, "is_polar": false, "nearest_neighbours_Å": {"In–F": 2.07, "Cs–F": 2.98}, "neighbours": {"Cs": "14 F at 2.98 to 3.56 Å [2 more F at 3.91 Å]", "In1": "6 F (4 at 2.07 and 2 at 2.10 Å) [InF₆ octahedron, angles 84 to 96°]", "In2": "7 F at 2.09 to 2.17 Å [InF₇ pentagonal bipyramid]", "F1": "2 In at 2.10 Å (180° apart)", "F2": "2 In at 2.10 Å (152° apart)", "F3": "2 In at 2.16 Å (112° apart) and 2 Cs at 2.98 and 3.08 Å", "F4": "2 In at 2.09 Å (155° apart) and 1 Cs at 3.29 Å", "F5": "2 In at 2.07 and 2.17 Å (141° apart) and 2 Cs at 3.25 and 3.56 Å"}, "shortest_distances_of_other_pairs_Å": {"In–In": 3.58}, "lowest_mixture_of_other_formulas": [{"formula": "CsIn2F7", "space_group": "Cmmm", "share_of_atoms": 0.714, "formation_energy_eV_per_atom": -2.903, "structure_is_from": "OQMD"}, {"formula": "InF3", "space_group": "R-3c", "share_of_atoms": 0.286, "formation_energy_eV_per_atom": -2.804, "structure_is_from": "the Materials Project"}], "energy_above_that_mixture_meV_per_atom": -11}, "notes_on_the_results": {"notes": ["Through its 6 F, In1 shares corners with 6 In (In–F–In 141 to 152°). Through its 7 F, In2 shares an edge with 1 In, and corners with 5 In. That count leaves out Cs.", "No moments survive from a start with parallel spins.", "The band gap is direct, at Γ."]}, "run_times": {"relaxation_and_ground_state": ["The learned potential PET-MAD, first guess at the structure, which DFT may not use (28 atoms): 15 s on 4 vCPUs (AMD EPYC).", "r²SCAN single point (28 atoms, 24 k-points, spin-polarised): 25 s on 4 vCPUs (AMD EPYC).", "r²SCAN single point (28 atoms, 96 k-points): 12 s on 16 vCPUs (AMD EPYC).", "r²SCAN relaxation (28 atoms, 24 k-points, 5 steps): 10 s on 16 vCPUs (AMD EPYC).", "r²SCAN single point with band energies (28 atoms, 24 k-points, bands at 54 k-points): 19 s on 16 vCPUs (AMD EPYC).", "r²SCAN single point with band energies (28 atoms, 24 k-points, bands at 4 k-points): 14 s on 4 vCPUs (AMD EPYC).", "Together these used 15 vCPU-minutes."]}}